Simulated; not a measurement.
{"series": "infrared bands: on several surfaces: first HfCl₄ binds at X–H and loses Cl as HCl; and in this step H₂O replaces the grafted group's Cl with OH, releasing HCl", "what_changes": "the surface", "about": "These values are gathered from the members' own records, and the series may have further members that aren't given here. A pair of members is compared in the methods that have both. The methods disagree on it if two put it in opposite orders, each by more than any stated margin, and it's otherwise too close to tell if one is within that margin. Signs are counted likewise. A percentage is null where the mean size is within the margin. Agreement between methods doesn't show that they're right.", "quantities": [{"quantity": "the harmonic wavenumber of the mean O–H stretch of OH on A and M, after the step, in cm⁻¹", "methods_and_checks": ["Plane-wave PAW DFT on slabs in VASP 6.6.1, with each method's force constants at its own minimum, for the atoms around the named group alone. In the quantity's name, M stands for an added group's central atom, A for one of the face's own atoms other than C, N, O or a chalcogen, and Hal for a halogen. A mean is over r²SCAN+rVV10's modes of that motion, by our code's assignment, whatever their phase or intensity, so neither it nor a highest mode need be where a member's band peaks. The other methods' modes are matched to those. Anharmonicity, which these values lack, lowers a stretch of H by about 4%, or more if it's hydrogen-bonded. Against 27 measured bands of groups on oxides and nitrides, mostly as powders or films, r²SCAN+rVV10's wavenumbers (with anharmonicity for stretches of H, and otherwise harmonic) are a median 1.5% off, or 27 cm⁻¹, with 11 too high. 25 are within 6%, and the worst is 9% off. Of 24 differences of 20 cm⁻¹ or more between like bands, 19 have the right sign, and their median error is 60%. 2 more measured bands couldn't be matched with a calculated one. 1 hadn't finished, and couldn't turn the verdict. That missed our marks, which were a median of 2.5%, nine in ten within 6%, four signs in five, and differences to 50%."], "members": [{"member": "amorphous HfO₂ with 6.7 OH per nm²", "note": "Here it's the mean O–H stretch of OH on two Hf.", "r²SCAN+rVV10": 3779.0, "rev-vdW-DF2": 3647.0, "PBEsol": 3671.0}, {"member": "amorphous InGaZnO₄ with 6.9 OH per nm²", "note": "Here it's the mean O–H stretch of OH on Hf and In. Its own record lists a doubt.", "r²SCAN+rVV10": 3759.0, "rev-vdW-DF2": 3631.0, "PBEsol": 3624.0}, {"member": "hydroxylated hexagonal La₂O₃(0001), with 10.0 OH per nm²", "note": "Here it's the mean O–H stretch of OH on Hf and La.", "r²SCAN+rVV10": 3818.0, "rev-vdW-DF2": 3687.0, "PBEsol": 3708.0}, {"member": "hydroxylated monoclinic ZrO₂(-111), with 4.5 bridging OH per nm²", "note": "Here it's the mean O–H stretch of OH on Hf and Zr.", "r²SCAN+rVV10": 3738.0, "rev-vdW-DF2": 3610.0, "PBEsol": 3604.0}, {"member": "α-cristobalite SiO₂(101) with 4.9 single silanols per nm²", "note": "Here it's the mean O–H stretch of OH on Hf and Si.", "r²SCAN+rVV10": 3700.0, "rev-vdW-DF2": 3584.0, "PBEsol": 3578.0}], "agreement": {"margin": 10.0, "all methods": {"on_each_member's_sign": {"agree": 5, "disagree": 0}, "on_each_pair's_order": {"agree": 10, "disagree": 0}}, "rev-vdW-DF2 against r²SCAN+rVV10": {"on_each_member's_sign": {"agree": 5, "disagree": 0}, "on_each_pair's_order": {"agree": 10, "disagree": 0}, "mean_difference": -127.0, "mean_absolute_difference_as_percent_of_the_mean_size": 3.4, "mean_absolute_difference_in_changes_between_members_as_percent_of_their_mean_size": 12.6}, "PBEsol against r²SCAN+rVV10": {"on_each_member's_sign": {"agree": 5, "disagree": 0}, "on_each_pair's_order": {"agree": 10, "disagree": 0}, "mean_difference": -122.0, "mean_absolute_difference_as_percent_of_the_mean_size": 3.2, "mean_absolute_difference_in_changes_between_members_as_percent_of_their_mean_size": 28.2}}}, {"quantity": "the harmonic wavenumber of the highest heavy-atom stretch of Hal on M, after the step, in cm⁻¹", "methods_and_checks": ["Plane-wave PAW DFT on slabs in VASP 6.6.1, with each method's force constants at its own minimum, for the atoms around the named group alone. In the quantity's name, M stands for an added group's central atom, A for one of the face's own atoms other than C, N, O or a chalcogen, and Hal for a halogen. A mean is over r²SCAN+rVV10's modes of that motion, by our code's assignment, whatever their phase or intensity, so neither it nor a highest mode need be where a member's band peaks. The other methods' modes are matched to those. Anharmonicity, which these values lack, lowers a stretch of H by about 4%, or more if it's hydrogen-bonded. Against 27 measured bands of groups on oxides and nitrides, mostly as powders or films, r²SCAN+rVV10's wavenumbers (with anharmonicity for stretches of H, and otherwise harmonic) are a median 1.5% off, or 27 cm⁻¹, with 11 too high. 25 are within 6%, and the worst is 9% off. Of 24 differences of 20 cm⁻¹ or more between like bands, 19 have the right sign, and their median error is 60%. 2 more measured bands couldn't be matched with a calculated one. 1 hadn't finished, and couldn't turn the verdict. That missed our marks, which were a median of 2.5%, nine in ten within 6%, four signs in five, and differences to 50%."], "members": [{"member": "amorphous HfO₂ with 6.7 OH per nm²", "note": "Here it's the highest heavy-atom stretch of Cl on Hf.", "r²SCAN+rVV10": 355.0, "rev-vdW-DF2": 349.0, "PBEsol": 355.0}, {"member": "α-cristobalite SiO₂(101) with 4.9 single silanols per nm²", "note": "Here it's the highest heavy-atom stretch of Cl on Hf.", "r²SCAN+rVV10": 374.0, "rev-vdW-DF2": 363.0, "PBEsol": 369.0}], "agreement": {"margin": 10.0, "all methods": {"on_each_member's_sign": {"agree": 2, "disagree": 0}, "on_each_pair's_order": {"agree": 1, "disagree": 0}}, "rev-vdW-DF2 against r²SCAN+rVV10": {"on_each_member's_sign": {"agree": 2, "disagree": 0}, "on_each_pair's_order": {"agree": 1, "disagree": 0}, "mean_difference": -8.5, "mean_absolute_difference_as_percent_of_the_mean_size": 2.3, "mean_absolute_difference_in_changes_between_members_as_percent_of_their_mean_size": 26.3}, "PBEsol against r²SCAN+rVV10": {"on_each_member's_sign": {"agree": 2, "disagree": 0}, "on_each_pair's_order": {"agree": 1, "disagree": 0}, "mean_difference": -2.5, "mean_absolute_difference_as_percent_of_the_mean_size": 0.7, "mean_absolute_difference_in_changes_between_members_as_percent_of_their_mean_size": 26.3}}}, {"quantity": "the harmonic wavenumber of the mean O–H stretch of weakly hydrogen-bonded OH on A, after the step, in cm⁻¹", "methods_and_checks": ["Plane-wave PAW DFT on slabs in VASP 6.6.1, with each method's force constants at its own minimum, for the atoms around the named group alone. In the quantity's name, M stands for an added group's central atom, A for one of the face's own atoms other than C, N, O or a chalcogen, and Hal for a halogen. A mean is over r²SCAN+rVV10's modes of that motion, by our code's assignment, whatever their phase or intensity, so neither it nor a highest mode need be where a member's band peaks. The other methods' modes are matched to those. Anharmonicity, which these values lack, lowers a stretch of H by about 4%, or more if it's hydrogen-bonded. Against 27 measured bands of groups on oxides and nitrides, mostly as powders or films, r²SCAN+rVV10's wavenumbers (with anharmonicity for stretches of H, and otherwise harmonic) are a median 1.5% off, or 27 cm⁻¹, with 11 too high. 25 are within 6%, and the worst is 9% off. Of 24 differences of 20 cm⁻¹ or more between like bands, 19 have the right sign, and their median error is 60%. 2 more measured bands couldn't be matched with a calculated one. 1 hadn't finished, and couldn't turn the verdict. That missed our marks, which were a median of 2.5%, nine in ten within 6%, four signs in five, and differences to 50%."], "members": [{"member": "amorphous InGaZnO₄ with 6.9 OH per nm²", "note": "Here it's the mean O–H stretch of weakly hydrogen-bonded OH on Ga. Its own record lists a doubt.", "r²SCAN+rVV10": 3697.0, "rev-vdW-DF2": 3551.0, "PBEsol": 3529.0}, {"member": "hydroxylated monoclinic ZrO₂(-111), with 4.5 bridging OH per nm²", "note": "Here it's the mean O–H stretch of weakly hydrogen-bonded OH on Zr.", "r²SCAN+rVV10": 3756.0, "rev-vdW-DF2": 3627.0, "PBEsol": 3626.0}], "agreement": {"margin": 10.0, "all methods": {"on_each_member's_sign": {"agree": 2, "disagree": 0}, "on_each_pair's_order": {"agree": 1, "disagree": 0}}, "rev-vdW-DF2 against r²SCAN+rVV10": {"on_each_member's_sign": {"agree": 2, "disagree": 0}, "on_each_pair's_order": {"agree": 1, "disagree": 0}, "mean_difference": -138.0, "mean_absolute_difference_as_percent_of_the_mean_size": 3.7, "mean_absolute_difference_in_changes_between_members_as_percent_of_their_mean_size": 28.8}, "PBEsol against r²SCAN+rVV10": {"on_each_member's_sign": {"agree": 2, "disagree": 0}, "on_each_pair's_order": {"agree": 1, "disagree": 0}, "mean_difference": -149.0, "mean_absolute_difference_as_percent_of_the_mean_size": 4.0, "mean_absolute_difference_in_changes_between_members_as_percent_of_their_mean_size": 64.4}}}, {"quantity": "the harmonic wavenumber of the mean O–H stretch of hydrogen-bonded OH on two A, after the step, in cm⁻¹", "methods_and_checks": ["Plane-wave PAW DFT on slabs in VASP 6.6.1, with each method's force constants at its own minimum, for the atoms around the named group alone. In the quantity's name, M stands for an added group's central atom, A for one of the face's own atoms other than C, N, O or a chalcogen, and Hal for a halogen. A mean is over r²SCAN+rVV10's modes of that motion, by our code's assignment, whatever their phase or intensity, so neither it nor a highest mode need be where a member's band peaks. The other methods' modes are matched to those. Anharmonicity, which these values lack, lowers a stretch of H by about 4%, or more if it's hydrogen-bonded. Against 27 measured bands of groups on oxides and nitrides, mostly as powders or films, r²SCAN+rVV10's wavenumbers (with anharmonicity for stretches of H, and otherwise harmonic) are a median 1.5% off, or 27 cm⁻¹, with 11 too high. 25 are within 6%, and the worst is 9% off. Of 24 differences of 20 cm⁻¹ or more between like bands, 19 have the right sign, and their median error is 60%. 2 more measured bands couldn't be matched with a calculated one. 1 hadn't finished, and couldn't turn the verdict. That missed our marks, which were a median of 2.5%, nine in ten within 6%, four signs in five, and differences to 50%."], "members": [{"member": "amorphous InGaZnO₄ with 6.9 OH per nm²", "note": "Here it's the mean O–H stretch of hydrogen-bonded OH on two Zn. Its own record lists a doubt.", "r²SCAN+rVV10": 3561.0, "rev-vdW-DF2": 3360.0, "PBEsol": 3288.0}, {"member": "hydroxylated α-Al₂O₃(0001), with 15.3 bridging OH per nm²", "note": "Here it's the mean O–H stretch of hydrogen-bonded OH on two Al.", "r²SCAN+rVV10": 3682.0, "rev-vdW-DF2": 3536.0, "PBEsol": 3461.0}], "agreement": {"margin": 10.0, "all methods": {"on_each_member's_sign": {"agree": 2, "disagree": 0}, "on_each_pair's_order": {"agree": 1, "disagree": 0}}, "rev-vdW-DF2 against r²SCAN+rVV10": {"on_each_member's_sign": {"agree": 2, "disagree": 0}, "on_each_pair's_order": {"agree": 1, "disagree": 0}, "mean_difference": -174.0, "mean_absolute_difference_as_percent_of_the_mean_size": 4.8, "mean_absolute_difference_in_changes_between_members_as_percent_of_their_mean_size": 45.5}, "PBEsol against r²SCAN+rVV10": {"on_each_member's_sign": {"agree": 2, "disagree": 0}, "on_each_pair's_order": {"agree": 1, "disagree": 0}, "mean_difference": -247.0, "mean_absolute_difference_as_percent_of_the_mean_size": 6.8, "mean_absolute_difference_in_changes_between_members_as_percent_of_their_mean_size": 43.0}}}, {"quantity": "the harmonic wavenumber of the highest heavy-atom stretch of OH on A and M, after the step, in cm⁻¹", "methods_and_checks": ["Plane-wave PAW DFT on slabs in VASP 6.6.1, with each method's force constants at its own minimum, for the atoms around the named group alone. In the quantity's name, M stands for an added group's central atom, A for one of the face's own atoms other than C, N, O or a chalcogen, and Hal for a halogen. A mean is over r²SCAN+rVV10's modes of that motion, by our code's assignment, whatever their phase or intensity, so neither it nor a highest mode need be where a member's band peaks. The other methods' modes are matched to those. Anharmonicity, which these values lack, lowers a stretch of H by about 4%, or more if it's hydrogen-bonded. Against 27 measured bands of groups on oxides and nitrides, mostly as powders or films, r²SCAN+rVV10's wavenumbers (with anharmonicity for stretches of H, and otherwise harmonic) are a median 1.5% off, or 27 cm⁻¹, with 11 too high. 25 are within 6%, and the worst is 9% off. Of 24 differences of 20 cm⁻¹ or more between like bands, 19 have the right sign, and their median error is 60%. 2 more measured bands couldn't be matched with a calculated one. 1 hadn't finished, and couldn't turn the verdict. That missed our marks, which were a median of 2.5%, nine in ten within 6%, four signs in five, and differences to 50%."], "members": [{"member": "amorphous InGaZnO₄ with 6.9 OH per nm²", "note": "Here it mixes the heavy-atom stretch of OH on Ga and Hf (75%) and the heavy-atom stretch of OH on Hf and In (25%). Its own record lists a doubt.", "r²SCAN+rVV10": 524.0, "rev-vdW-DF2": 515.0, "PBEsol": 544.0}, {"member": "hydroxylated hexagonal La₂O₃(0001), with 10.0 OH per nm²", "note": "Here it's the highest heavy-atom stretch of OH on Hf and La.", "r²SCAN+rVV10": 513.0, "rev-vdW-DF2": 498.0}], "agreement": {"margin": 10.0, "all methods": {"on_each_member's_sign": {"agree": 2, "disagree": 0}, "on_each_pair's_order": {"agree": 1, "disagree": 0}}, "rev-vdW-DF2 against r²SCAN+rVV10": {"on_each_member's_sign": {"agree": 2, "disagree": 0}, "on_each_pair's_order": {"agree": 1, "disagree": 0}, "mean_difference": -12.0, "mean_absolute_difference_as_percent_of_the_mean_size": 2.3, "mean_absolute_difference_in_changes_between_members_as_percent_of_their_mean_size": 54.5}}}, {"quantity": "the harmonic wavenumber of the mean O–H stretch of OH on M, after the step, in cm⁻¹", "methods_and_checks": ["Plane-wave PAW DFT on slabs in VASP 6.6.1, with each method's force constants at its own minimum, for the atoms around the named group alone. In the quantity's name, M stands for an added group's central atom, A for one of the face's own atoms other than C, N, O or a chalcogen, and Hal for a halogen. A mean is over r²SCAN+rVV10's modes of that motion, by our code's assignment, whatever their phase or intensity, so neither it nor a highest mode need be where a member's band peaks. The other methods' modes are matched to those. Anharmonicity, which these values lack, lowers a stretch of H by about 4%, or more if it's hydrogen-bonded. Against 27 measured bands of groups on oxides and nitrides, mostly as powders or films, r²SCAN+rVV10's wavenumbers (with anharmonicity for stretches of H, and otherwise harmonic) are a median 1.5% off, or 27 cm⁻¹, with 11 too high. 25 are within 6%, and the worst is 9% off. Of 24 differences of 20 cm⁻¹ or more between like bands, 19 have the right sign, and their median error is 60%. 2 more measured bands couldn't be matched with a calculated one. 1 hadn't finished, and couldn't turn the verdict. That missed our marks, which were a median of 2.5%, nine in ten within 6%, four signs in five, and differences to 50%."], "members": [{"member": "hydroxylated α-Al₂O₃(0001), with 15.3 bridging OH per nm²", "note": "Here it's the mean O–H stretch of OH on Hf.", "r²SCAN+rVV10": 3847.0, "rev-vdW-DF2": 3724.0, "PBEsol": 3753.0}, {"member": "α-cristobalite SiO₂(101) with 4.9 single silanols per nm²", "note": "Here it's the mean O–H stretch of OH on Hf.", "r²SCAN+rVV10": 3805.0, "rev-vdW-DF2": 3683.0, "PBEsol": 3700.0}], "agreement": {"margin": 10.0, "all methods": {"on_each_member's_sign": {"agree": 2, "disagree": 0}, "on_each_pair's_order": {"agree": 1, "disagree": 0}}, "rev-vdW-DF2 against r²SCAN+rVV10": {"on_each_member's_sign": {"agree": 2, "disagree": 0}, "on_each_pair's_order": {"agree": 1, "disagree": 0}, "mean_difference": -122.0, "mean_absolute_difference_as_percent_of_the_mean_size": 3.2, "mean_absolute_difference_in_changes_between_members_as_percent_of_their_mean_size": 2.4}, "PBEsol against r²SCAN+rVV10": {"on_each_member's_sign": {"agree": 2, "disagree": 0}, "on_each_pair's_order": {"agree": 1, "disagree": 0}, "mean_difference": -99.5, "mean_absolute_difference_as_percent_of_the_mean_size": 2.6, "mean_absolute_difference_in_changes_between_members_as_percent_of_their_mean_size": 26.2}}}]}